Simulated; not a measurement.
{"formula": "KTbS2", "space_group": "R-3m", "property": "point defect", "of": {"defect": "interstitial K"}, "method": {"name": "HSE06 supercell at one k-point, with the atoms held where r²SCAN+rVV10 left them after a search in PBEsol, and corrected for its size", "program": "VASP 6.6.1, with our DFT code for the band gap and the permittivities, and pydefect 0.10.1 for the correction"}, "notes": ["Charges from +1 to −1 were calculated, in a supercell of 48 atoms whose images lie 11.1 Å apart. There, at one mean-value k-point, away from Γ, VASP relaxed six defect structures with PBEsol, and then, with r²SCAN+rVV10, the best at each charge that the defect held. A relaxation stops, often at its first step in the second functional, once it is predicted to gain under 4 meV more in the first or 8 meV in the second, and that gain is counted. One that runs out of steps may have up to 50 meV left. The size correction (after Kumagai and Oba) uses a static permittivity of 7.0 to 13.4 by axis.", "Only its likeliest places were calculated, so a lower one may have been missed. Only the nearest neighbours are listed, so longer bonds may be left out.", "The remaining notes are on the crystal's structure and ground state.", "Tb is calculated as trivalent, with its 4f electrons held in the core, so their moment and levels are left out. Its PAW file is pslibrary's, regenerated with an added f projector that was set by agreement with VASP.", "The gap in r²SCAN+rVV10 is usually too narrow, but the 4f levels that are left out, above all Pr's and Tb's, can really lie inside a wide gap, and make the real one narrower still."], "caution": "Some of these results are doubtful; see the notes after them.", "values": {"host_band_gap_eV": 3.2, "stable_charges": [1, 0], "transition_levels": [{"charges": "+1/0", "above_valence_band_eV": 3.13, "below_conduction_band_eV": 0.06, "kind": "shallow donor"}]}, "structure": {"cell": {"a": 4.037, "c": 21.801}, "sites": [["K", "3a", 0, 0, 0], ["Tb", "3b", 0, 0, 0.5], ["S", "6c", 0, 0, 0.2351]], "relaxed_in": "r²SCAN+rVV10", "starting_structure": "a measured one from the Crystallography Open Database"}, "ground_state": {"method": "r²SCAN+rVV10", "program": "our DFT code", "energy_above_hull_meV_per_atom": 0, "magnetic_order_without_4f_moments": "none"}, "notes_on_the_results": {"notes": ["VASP then ran HSE06 on two of the defect's structures and on the perfect cell, with the atoms held. Those are the states that were stable in r²SCAN or might become so, and the hybrid hasn't tested any other charge. The valence-band top is the perfect cell's highest level, moved by r²SCAN's step from its k-point to the true top, and the gap of 3.2 eV is HSE06's by our DFT code. The 4f electrons of Tb are held in the core, so any band edge, level or trapping that they would bring is left out.", "As the Fermi level rises through the gap, the defect's charge goes from +1 to 0. (+1/0) is shallow: no deeper state of its electron was found, and a hydrogen-like model with a calculated band mass of 0.53 free-electron masses binds it by roughly 0.062 eV. No negative state was found to be stable in the gap.", "Counting from the valence-band top, the study from r²SCAN+rVV10's energies, in the same gap, has (+1/0) shallow, about 0.062 eV from the conduction-band bottom by a hydrogen-like model.", "At a charge of +1, it has 4 S at 2.80 to 2.90 Å, 3 K at 2.87 Å and 1 Tb at 3.34 Å.", "In HSE06 some of the charge is in a band at a charge of 0, so that state is left out.", "These further numbers aren't settled. A state at a charge of 0 isn't counted, since some of the charge is in a band. If it is counted, then by HSE06's own states, at +1 and 0, (+1/0) lies 0.13 eV below the conduction-band bottom. The energy of so spread an electron depends on the cell. At its one k-point, the perfect crystal's lowest empty level lies 0.17 eV above the conduction-band bottom, and the electron gains up to 0.11 eV by exchange with itself.", "A shallow level's depth isn't the hybrid's own, since the model takes its mass and permittivity from the study in r²SCAN. HSE06 often makes so wide a gap too narrow, by a few tenths of an eV or, in the widest, by over 2 eV, so levels may lie further from one edge or both than is given, and one just inside the true gap may be missed."], "on_the_method": {"known_error": "This sort of defect wasn't checked systematically, but donors' levels deeper than 0.1 eV were 0.3 eV from measured ones on average, and anion vacancies' 0.5 eV."}}, "run_times": {"this_property": ["Our DFT code, r²SCAN single point, 2 runs (4 atoms): 6 s (108 k-points) and 8 s (400 k-points) on 4 vCPUs (AMD EPYC).", "Our DFT code, r²SCAN single point with band energies, 3 runs (4 atoms): from 5 s (108 k-points, bands at 8 k-points) to 7 s (196 k-points, bands at 4 k-points) on 4 vCPUs (AMD EPYC), summing to 19 s.", "Our DFT code, HSE06 single point (4 atoms, 108 k-points): 12 s on 16 vCPUs (AMD EPYC).", "Our DFT code, r²SCAN DFPT Γ-point phonons, permittivity and Born charges with their ground state (4 atoms, 108 k-points, 256-point k-mesh for the field's response in a reduced basis, 400-point k-mesh for the sum of the electric susceptibility): 2.7 min on 4 vCPUs (AMD EPYC).", "pydefect, finite-size charge corrections, 7 runs: 2 to 3 s each on 4 vCPUs, summing to 18 s.", "Its runs, timed or not, include those on the perfect crystal, and the semilocal search for the defect's structures."]}}